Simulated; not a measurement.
{"formula": "Li4NH", "space_group": "I4_1/a", "property": "band gap under pressure", "method": {"name": "r²SCAN, from cells of slightly less and more volume with the shape and atoms relaxed, at 0 K", "program": "dft", "known_error": "In our tests of r²SCAN on nine mostly stiff crystals without moments, the gap's dE/d ln V was on average 1.0 eV from the measured one and its dE/dP 7 meV per GPa, though a soft crystal's error per GPa can be many times that."}, "notes": ["The remaining notes are on the crystal's structure and ground state.", "The gap in r²SCAN is typically 20 to 30% too narrow, by our tests."], "caution": "Some of these results are doubtful; see the notes after them.", "values": {"gap_slope_with_pressure_meV_per_GPa": -15.7, "gap_slope_with_log_volume_eV": 0.74, "least_direct_gap_slope_with_log_volume_eV": 0.72, "hydrostatic_bulk_modulus_GPa": 46.9}, "structure": {"origin_choice": 2, "cell": {"a": 4.831, "c": 9.832}, "sites": [["Li", "16f", 0.1922, 0.0441, 0.2824], ["N", "4a", 0, 0.25, 0.125], ["H", "4b", 0, 0.25, 0.625]], "relaxed_in": "r²SCAN", "starting_structure": "a measured one from the Crystallography Open Database"}, "ground_state": {"method": "r²SCAN", "program": "dft", "energy_above_hull_meV_per_atom": 0, "band_gap_eV": 2.47, "magnetic_order": "none"}, "notes_on_the_results": {"notes": ["With 2% less and more volume (steps of 0.02 in ln V), and the shape and atoms relaxed, the pressure changes by +0.98 and −0.90 GPa, which is a bulk modulus of 46.9 GPa. Each 1% of volume changes a by 0.38% and c by 0.24%.", "The r²SCAN gap changes by −14 meV when squeezed and by +16 meV when stretched, so dE/d ln V is 0.74 eV and dE/dP is −15.7 meV per GPa.", "The least direct gap changes by −13 meV when squeezed and by +16 meV when stretched, so its dE/d ln V is 0.72 eV and its dE/dP is −15.4 meV per GPa.", "Its elastic constants didn't settle whether the structure is mechanically stable, and these results are for it with its symmetry kept.", "A slope of under 1 eV in the volume is within the method's error, so even its sign is unsure."]}, "run_times": {"this_property": ["r²SCAN relaxation in a fixed cell, 5 runs (12 atoms, 432 k-points): from 5 s (1 step) to 11 s (4 steps) on 16 vCPUs (AMD EPYC), summing to 35 s.", "r²SCAN single point with band energies, 3 runs (12 atoms, 75 k-points, bands at 36 k-points): 4 to 6 s each on 4 vCPUs (AMD EPYC), summing to 15 s.", "Together these used 10 vCPU-minutes."]}}